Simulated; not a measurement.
{"formula": "K3TlSc2O6", "space_group": "C2/m", "property": "refractive index and optical absorption", "method": {"name": "r²SCAN by independent particles, moved to HSE06's gap, without excitons, local fields, phonons or spin–orbit coupling", "program": "dft", "known_error": "In our tests on 54 crystals with direct gaps over 1.2 eV, it missed the refractive index measured below the gap by 3% on average, while Abbe numbers were about a quarter too high, and absorption near the edge was often only half the measured."}, "notes": ["If p, d or f levels of Tl form a band edge, spin–orbit coupling mixes them, which can brighten a weak or forbidden transition, though not one that parity forbids, and can shrink the spread between polarisations.", "The onsets share the error of HSE06's gap. In our tests on 150 semiconductors to which it gave 1 to 4 eV, HSE06 missed the measured gap by 0.3 eV on average, and was up to about 1 eV too narrow in ionic ones.", "The remaining notes are on the crystal's structure and ground state.", "The gap in r²SCAN is typically 20 to 30% too narrow, by our tests."], "values": {"refractive_index_at_long_wavelengths": 1.96, "electronic_permittivity": 3.84, "refractive_index_at_589_nm": 2.01, "refractive_index_at_589_nm_by_polarisation": {"perpendicular to the ab plane": 1.91, "along b": 2.06, "along a": 2.06}, "birefringence_at_long_wavelengths": 0.129, "birefringence_at_589_nm": 0.15, "abbe_number": 23, "onset_of_direct_absorption_at_1_per_μm_eV": 3.95, "onset_above_band_gap_eV": 0.23, "onset_of_direct_absorption_at_10_per_μm_eV": 4.23, "direct_absorption_at_589_nm_per_μm": 0, "efficiency_of_an_ideal_solar_cell_0.5_μm_thick_by_direct_absorption_percent": 0.1}, "structure": {"cell": {"a": 5.69, "b": 9.857, "c": 6.42, "beta": 107.17}, "sites": [["K", "2a", 0, 0, 0], ["K", "4g", 0, 0.3363, 0], ["Tl", "2d", 0, 0.5, 0.5], ["Sc", "4h", 0, 0.1669, 0.5], ["O", "4i", 0.2073, 0, 0.6844], ["O", "8j", 0.2391, 0.3226, 0.6853]], "relaxed_in": "r²SCAN", "starting_structure": "a calculated one from the Alexandria database"}, "ground_state": {"method": "r²SCAN", "program": "dft", "energy_above_hull_meV_per_atom": 30, "magnetic_order": "none"}, "notes_on_the_results": {"notes": ["Every transition is moved up by 0.91 eV, which makes the least direct gap 3.82 eV, as in HSE06. The band gap in HSE06 is 3.73 eV, and without phonons nothing is absorbed between the two.", "The transition across r²SCAN's least direct gap, at Γ, is forbidden or nearly so: its Kane energy 2|p|²/m is under 0.01 eV. The first transition at that point whose mean Kane energy is 1 eV or more lies 0.16 eV higher.", "Some polarisation reaches 1 per μm at 3.93 eV, and at 4.05 eV all of them do, a spread of 0.12 eV. The first polarisation lies at 6° from a and the last perpendicular to the ab plane, 85° apart.", "Up to 11 eV, the mean ε₂, smoothed by 0.1 eV, has 5 peaks, of which the lowest in energy and the most prominent are 2.2 at 4.7 eV, 3.6 at 5.4 eV, 5.2 at 7.0 eV and 5.6 at 9.7 eV."]}, "run_times": {"this_property": ["HSE06 single point with band energies (12 atoms, 4×4×4 k-mesh, bands at 2 k-points): 26 s on 16 vCPUs (Intel Xeon).", "r²SCAN single point with independent-particle optics (12 atoms, 100 k-points, 97 bands, k·p interpolation between the k-points): 47 s on 4 vCPUs (Intel Xeon).", "r²SCAN single point with independent-particle optics (12 atoms, 100 k-points, 1 k-point for the optics, 30 empty bands): 17 s on 4 vCPUs (Intel Xeon).", "Together these used 11 vCPU-minutes."]}}